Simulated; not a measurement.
{"formula": "Cu2O", "space_group": "P2_1/m", "property": "orbital make-up of the electronic states", "method": {"name": "r²SCAN, with Löwdin's projections of the states", "program": "our DFT code", "known_error": "In our tests on 61 crystals, our DFT code and VASP agreed within 0.05 eV on a centre and 1 point on a share nine times in ten, but another choice of orbitals often changes a share by 10 to 60% of itself, and typically moves a centre by 0.1 eV, or by 0.3 for an early metal's d and 0.7 for a metal's p."}, "notes": ["Our DFT code projects the states on free atoms' orbitals, made orthogonal by Löwdin's method, and our own script averages over energy, so counts and shares are approximate.", "A shell's centre is the mean energy of the middle 80% of its filled states, over all its element's atoms, and its marks are the means around their 10% and 90% points. Its count includes its share of the bonds, so a formally empty shell has one too.", "What a shell has below the lowest energy that is counted, as in the 2s bands of N, O and F, is left out, so its count can be short.", "Energies are from the Fermi level, and states are counted down to −12 eV. A shell may have gaps between its marks, so its centre is a mean and needn't be a level. Weight in a distant band can pull a mark far out, and the centre too.", "Densities of states are of both spins, and are converged to about 5%, except beside narrow peaks and in dips. Those at the Fermi level are averaged over about 0.1 eV, so beside a steep edge they take in its tail.", "The rest of the states lies in shells that aren't named, such as most elements' outer s, or in no orbital, as between the atoms. Most metals' empty p shells aren't projected on, so their neighbours' counts and shares take in part of that weight.", "The remaining notes are on the crystal's structure and ground state.", "r²SCAN binds monovalent Cu in oxides too weakly against divalent Cu and the metal, by about 0.1 eV for each Cu atom in our test against measurement. So it makes Cu₂O unstable against CuO and Cu, though the real one is stable.", "r²SCAN puts Cu's and Ag's filled d levels too high, so such a compound's gap is typically 0.8 to 1.5 eV too narrow, and can close."], "caution": "The crystal's structure or ground state is in some doubt; see the notes after the results.", "values": {"filled_shells": {"Cu 3d": {"electrons_per_atom": 9.6, "centre_eV": -2.53, "lower_mark_eV": -4.4, "upper_mark_eV": -1.4}, "O 2p": {"electrons_per_atom": 5.2, "centre_eV": -5.96, "lower_mark_eV": -8.0, "upper_mark_eV": -1.4}}, "states_at_the_fermi_level_per_eV_per_atom": 0.014, "mean_states_per_eV_per_atom_in_ranges_from_the_fermi_level": {"−1.5 to 0 eV": 0.68, "−0.3 to 0 eV": 0.036, "0 to 0.3 eV": 0.007, "0 to 1.5 eV": 0.099}, "shares_at_the_fermi_level_percent": {"Cu 3d": 56, "O 2p": 20, "the rest": 24}, "states_at_the_fermi_level_per_eV_per_atom_of_its_element": {"Cu 3d": 0.012, "O 2p": 0.009}}, "structure": {"cell": {"a": 3.211, "b": 5.191, "c": 4.547, "beta": 99.09}, "sites": [["Cu", "2a", 0, 0, 0], ["Cu", "2d", 0.5, 0, 0.5], ["O", "2e", 0.1433, 0.25, 0.2929]], "relaxed_in": "r²SCAN", "starting_structure": "a calculated one from the Open Quantum Materials Database"}, "ground_state": {"method": "r²SCAN", "program": "our DFT code", "energy_above_hull_meV_per_atom": 162, "magnetic_order": "none"}, "notes_on_the_results": {"notes": ["Within 1.5 eV of the Fermi level the density of states, per eV and atom and averaged over about 0.1 eV, is highest (1.71) at the lower end of that range. Within 1.5 eV of the Fermi level it is lowest (0.006) at +0.15 eV.", "The remaining notes are on the crystal's structure and ground state.", "The crystal's relaxation began in space group P2_1 with 6 atoms in the primitive cell, and ended within 0.03 Å of the higher symmetry of space group P2_1/m.", "Another structure of this formula, a measured one (COD 9007497) in space group Pn-3m, lies 136 meV per atom below the crystal."]}, "run_times": {"this_property": ["Our DFT code, r²SCAN single point with density of states (6 atoms, 616 k-points, 4,095-point k-mesh for the density of states): 33 s on 16 vCPUs (AMD EPYC)."]}}